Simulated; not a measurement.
{"formula": "Cu2CoSnS4", "space_group": "I-42m", "property": "the electronic and static permittivities, Born charges and optical vibrations at Γ", "method": {"name": "the dielectric response, starting from the crystal as relaxed in RPBE", "program": "our DFT code", "as_run": ["Our DFT code calculated the response to a field and the vibrations at Γ by perturbation theory in RPBE, for the relaxed crystal, in its magnetic order and averaged over that order's domains. The k-mesh may be coarse for the vibrations. It wasn't refined further, since a small error in their forces would change the static permittivity by under 4%."], "in_general": "Perturbation theory gives the electronic permittivity and, except in most magnets, the Born charges. Where it can't take the ground state's functional, another stands in. Harmonic vibrations give the ions' part. Against measurements, r²SCAN's electronic permittivity was typically 5% off (HSE06's 2%), at worst 31% high or 66% low, and the top frequency 3%. Across 120 crystals, r²SCAN's static permittivity was typically 4% off below 20, and 21% above. Our DFT code gives the electrons' response and force constants. A repeat uses VASP. Our own scripts take slopes where runs give only forces or Berry phases, impose symmetry and sum rules, find the modes, and apply Gonze and Lee's formulas.", "caveats": ["In our tests r²SCAN's ε∞ was 7% above measurement in GaAs, but 29% in Cu₂O, whose band edge has d states."]}, "caution": "Some of these results are doubtful; see the notes after them.", "structure": {"cell": {"a": 5.487, "c": 10.901}, "sites": [["Cu", "4d", 0, 0.5, 0.25], ["Co", "2a", 0, 0, 0], ["Sn", "2b", 0, 0, 0.5], ["S", "8i", 0.2335, 0.2335, 0.1308]], "relaxed_in": "RPBE", "starting_structure": "a measured one from the Crystallography Open Database"}, "values": {"electronic_permittivity": null, "static_permittivity": null, "refractive_index": null, "birefringence": null, "lowest_optical_vibration_at_Γ_in_cm⁻¹": null, "highest_vibration_at_Γ_without_the_longitudinal_shift_in_cm⁻¹": null, "highest_vibration_at_Γ_with_the_longitudinal_shift_in_cm⁻¹": null}, "notes_on_the_results": {"notes": ["Our DFT code calculated the response to a field and the vibrations at Γ by perturbation theory in RPBE, for the relaxed crystal, in its magnetic order and averaged over that order's domains. The k-mesh may be coarse for the vibrations. It wasn't refined further, since a small error in their forces would change the static permittivity by under 4%.", "This tool's values are printed only as calculated, and are too unsure to count as results. In RPBE the least direct gap is only 0.25 eV, which is under the limit that we set for relying on the response to a field.", "Electronic permittivity ε∞, with the ions held: 19.80 in the plane of a and b and 20.09 along c, with a mean of 19.90. Well below the gap and above the vibrations, the mean gives a refractive index of 4.461, and the birefringence is 0.033, with the higher index for a field along c. In RPBE, whose gaps are usually too narrow, the least direct gap is only 0.25 eV, so the index and the figures that follow from it may be too large. In our tests r²SCAN's ε∞ was 7% above measurement in GaAs, but 29% in Cu₂O, whose band edge has d states.", "Born charges in e, as means over directions: Cu +0.82, Co +0.93, Sn +3.15 (principal values +2.54, +3.45 and +3.45), S −1.43 (principal values −2.26, −1.14 and −0.89).", "Static permittivity, with the ions free and the cell held: 22.2 in the plane of a and b and 21.5 along c, with a mean of 21.9. Of the 2.04 that the ions add to the mean, 0.75 comes from the vibration at 291 cm⁻¹ (kinetic energy 82% S and 16% Sn), 0.46 from that at 227 cm⁻¹ (75% S and 19% Cu) and 0.21 from that at 281 cm⁻¹ (57% S and 37% Co). The lowest vibration that adds 0.1 or more is at 154 cm⁻¹ (39% Co, 32% Cu and 20% Sn), and adds 0.19. The polar vibrations' mean frequency, weighted by what each adds and taken over inverse squares, is 214 cm⁻¹. That leaves out those under 106 cm⁻¹, which together add only 0.08.", "Optical vibrations at Γ, without the longitudinal shift, in cm⁻¹: 80* (×2), 81, 101* (×2), 106*, 144*, 154* (×2), 227* (×2), 246, 253, 276, 277* (×2), 281*, 284, 291* (×2), 301*. Those marked * are infrared-active. The lowest one's kinetic energy is 50% Cu, 28% Sn and 14% S, and the highest one's 87% S and 12% Sn. With the field that a long polar wave brings, the highest frequency in any direction is 303 cm⁻¹."], "on_the_method": {"caveats": ["This tool's values are printed only as calculated, and are too unsure to count as results.", "In RPBE, whose gaps are usually too narrow, the least direct gap is only 0.25 eV, so the index and the figures that follow from it may be too large."]}}, "run_times": {"this_calculation": ["Our DFT code, RPBE DFPT Γ-point phonons, permittivity and Born charges with their ground state (16 atoms, 120 k-points, 672-point k-mesh for the field's response in a reduced basis, spin-polarised): 47 min on 32 vCPUs (Intel Xeon).", "Our DFT code, RPBE DFPT permittivity and Born charges with their ground state (16 atoms, 480 k-points, 1,536-point k-mesh for the field's response in a reduced basis, spin-polarised): 18 min on 32 vCPUs (AMD EPYC).", "Together these used 34 vCPU-hours."]}}